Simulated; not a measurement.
{"formula": "FeGe2", "space_group": "P4/mmm", "property": "relaxed structure and formation energy", "method": {"name": "r²SCAN", "program": "dft", "known_error": "On magnetic metals in our tests, it missed measured formation enthalpies by 0.08 eV per atom and volumes by 2% on average. Its competing phases and elements may have used any of our builds. Put on one zero, their energies agreed within 0.13 meV per atom in nine of ten, but about one magnetic run in fifty ended in another state."}, "notes": ["A learned potential took the relaxation's first steps, and DFT finished it. No distortion of lower symmetry was looked for, except any that an order of spins or orbitals brings, so the crystal may be unstable against one.", "The hull is built from a list of measured and predicted phases of these elements, in the same method. Most of those were relaxed by a learned potential and then loosely by DFT, which in a few left the potential's cell as it was.", "In our tests the cohesive energies of 22 transition metals missed by 0.4 eV per atom on average, and a compound carries its elements' errors in proportion.", "The states at the Fermi level are averaged over about 0.1 eV.", "The formation energy is relative to ferromagnetic bcc Fe and diamond Ge.", "r²SCAN puts the magnetic metals Cr, Fe and Co too low in energy beside many of their compounds, so one that has been made can seem unstable, most of all where that element is among its competing phases. In our tests, the formation energies of CoSb, Co₂P, Zr₂Co, HfCo₂, FeGe, FeSi and Cr₃Si lay about 0.1 to 0.2 eV per atom above measured ones, but those of Pt's alloys with Cr or Fe (CrPt₃, FePt, FePt₃ and Fe₃Pt) lay about as far below.", "r²SCAN can give a metal moments that are too large, or that the real one lacks, and can choose the wrong order."], "structure": {"cell": {"a": 2.912, "c": 5.41}, "sites": [["Fe", "1a", 0, 0, 0], ["Ge", "2h", 0.5, 0.5, 0.2685]], "relaxed_in": "r²SCAN", "before_relaxation": {"source": "a calculated one from the Alexandria database", "space_group": "P4/mmm", "cell": {"a": 2.854, "c": 5.412}, "sites": [["Fe", "1a", 0, 0, 0], ["Ge", "2h", 0.5, 0.5, 0.2695]]}}, "values": {"formation_energy_eV_per_atom": 0.145, "energy_above_hull_meV_per_atom": 179, "cohesive_energy_eV_per_atom": 4.0, "band_gap_eV": 0.0, "states_at_fermi_level_per_eV_per_atom": 0.33, "unenhanced_sommerfeld_coefficient_mJ_per_K2_per_mol_of_atoms": 0.79, "density_g_per_cm3": 7.28, "volume_Å3_per_atom": 15.3, "magnetic_order": "ferromagnetic", "kind_of_order_is_decided_in_this_method": true, "net_moment_μB_per_formula_unit": 1.84, "dimensions_of_bonding": 3, "is_polar": false, "nearest_neighbours_Å": {"Ge–Ge": 2.5, "Fe–Ge": 2.52}, "neighbours": {"Fe": "8 Ge at 2.52 Å and 4 Fe at 2.91 Å [distorted cuboctahedron]", "Ge": "6 Ge (1 at 2.50, 1 at 2.90 and 4 at 2.91 Å) and 4 Fe at 2.52 Å"}, "lowest_mixture_of_other_formulas": [{"formula": "Ge", "share_of_atoms": 0.556}, {"formula": "Fe3Ge", "space_group": "Pm-3m", "share_of_atoms": 0.444, "formation_energy_eV_per_atom": -0.075, "structure_is_from": "the Materials Project"}], "energy_above_that_mixture_meV_per_atom": 179}, "measured": ["Measured on FeGe2 (I4/mcm): band gap 0 eV (metallic, no gap).", "Measured on FeGe2 (tetragonal, I4/mcm): density 7.7 g/cm³."], "notes_on_the_results": {"notes": ["Another structure of this formula, one from the Materials Project in space group I4/mcm, lies 49 meV per atom below the crystal. That structure has a formation energy of 0.096 eV per atom and 14.3 Å³ per atom, and is listed with 6 atoms in its primitive cell. On its own mesh of k-points, that structure's gap is zero in r²SCAN. The Materials Project or the COD lists a sample in that space group."]}, "run_times": {"relaxation_and_ground_state": ["The learned potential PET-OMat, first guess at the structure, which DFT may not use (3 atoms): 10 s on 4 vCPUs (AMD EPYC).", "r²SCAN single point, 17 runs: from 5 s (3 atoms, 192 k-points, spin-polarised) to 33 s (12 atoms, 216 k-points, spin-polarised, light settings) on 4 vCPUs (Intel Xeon), summing to 3.7 min.", "r²SCAN single point, 3 runs (spin-polarised): from 10 s (6 atoms, 2,304 k-points) to 40 s (12 atoms, 1,152 k-points) on 16 vCPUs, summing to 69 s.", "r²SCAN relaxation (3 atoms, 810 k-points, spin-polarised, 7 steps): 22 s on 4 vCPUs (Intel Xeon).", "r²SCAN relaxation, 7 runs (spin-polarised): from 8 s (6 atoms, 392 k-points, 6 steps) to 29 s (6 atoms, 2,304 k-points, 4 steps) on 16 vCPUs (Intel Xeon), summing to 1.8 min.", "r²SCAN single point with band energies (3 atoms, 4,608 k-points, bands at 403 k-points, spin-polarised): 11 s on 16 vCPUs (Intel Xeon).", "Together these used 68 vCPU-minutes."]}}